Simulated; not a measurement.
{"formula": "Na2UZr2Se6", "space_group": "C2/m", "property": "magnetic ground state among collinear orders", "method": {"name": "r²SCAN+rVV10", "program": "dft", "known_error": "On compounds of Ce, Yb and the actinides in our tests, it told rightly whether a magnet has a net moment or is an antiferromagnet in 29 of 41, and gave moments to 30 of 43 that have no magnetic order. Its competing phases and elements may have used any of our builds. Put on one zero, their energies agreed within 0.13 meV per atom in nine of ten, but about one magnetic run in fifty ended in another state."}, "notes": ["The moments are spins alone, and a site's is that within a sphere whose radius is about 0.4 of its atom's shortest bond.", "The values with spin–orbit coupling rest on a further run, with no atom moved and the spins started along c. All the others leave it out. A small change in an actinide's spin doesn't show that the coupling matters little.", "A partly filled 5f shell has several states in r²SCAN, and a calculation can end in one that is up to 0.1 eV per atom above the lowest, with another gap and another ranking of the magnetic orders. In our tests, r²SCAN's volumes for metals with moments on uranium ran from 4% too small to 7% too large.", "The moments on uranium are the spins alone, without the orbital moment, which opposes the spin and is usually as large or larger. The real moments on uranium, and their order, may be quite different, and in many such metals they vanish.", "DFT can miss strong correlation in the 5f bands of uranium, so the real states at the Fermi level may be quite different.", "r²SCAN+rVV10 can give a metal moments that are too large, or that the real one lacks, and can choose the wrong order."], "caution": "Some of these results are doubtful; see the notes after them.", "values": {"magnetic_order": "antiferromagnetic", "kind_of_order_is_decided_in_this_method": true, "net_moment_μB_per_formula_unit": 0.0, "site_moments_μB": {"U": [2.4, -2.4], "Zr": [0.28, -0.28]}, "with_spin_orbit": {"sizes_of_spin_moments_μB": {"U": 2.24, "Zr": 0.27}}, "without_it_on_the_same_k_points": {"sizes_of_spin_moments_μB": {"U": 2.39, "Zr": 0.26}}, "list_of_orders": [{"order": "parallel spins", "energy_meV_per_magnetic_atom": 0}, {"order": "the ground state's order (spins opposed in none of the U–U pairs at 6.76 Å, none at 6.80 Å and all at 7.34 Å)", "energy_meV_per_magnetic_atom": 1.3}, {"order": "spins opposed in all of the U–U pairs at 6.76 Å, half at 6.80 Å and none at 7.34 Å", "energy_meV_per_magnetic_atom": 2.8}, {"order": "spins opposed in none of the U–U pairs at 6.76 Å, all at 6.80 Å and none at 7.34 Å", "energy_meV_per_magnetic_atom": 3.7}]}, "structure": {"cell": {"a": 6.756, "b": 11.813, "c": 7.335, "beta": 107.57}, "sites": [["Na", "4g", 0, 0.1617, 0], ["U", "2c", 0, 0, 0.5], ["Zr", "4h", 0, 0.3334, 0.5], ["Se", "4i", 0.2781, 0, 0.2682], ["Se", "8j", 0.2499, 0.1748, 0.7303]], "relaxed_in": "r²SCAN+rVV10", "starting_structure": "a calculated one from the Alexandria database"}, "ground_state": {"method": "r²SCAN+rVV10", "program": "dft", "energy_above_hull_meV_per_atom": 30}, "notes_on_the_results": {"notes": ["By their coarse meshes of k-points, the list's energies can be several meV off.", "Spins are parallel out to 6.80 Å, and opposed in all of the U–U pairs at 7.34 Å and in all at 8.34 Å. The spins form alternating (001) layers, 7.0 Å apart. With its spins parallel, the net moment is 3.61 μB per formula unit, which counts the spin outside the spheres too.", "This is the lowest state found from seven collinear starts. The list's distances and energies, per U, are from rougher runs with fewer k-points, on the structure relaxed from parallel spins. With the full k-points, and relaxed only where that promised a gain, this state lies 4.5 meV per U below parallel spins. Relaxing this order promised next to no gain, so its structure is the one to which the parallel start relaxed. The list leaves out further states, from +3.9 up."]}}